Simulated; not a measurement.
{"formula": "YMg8Ni4", "space_group": "I4/mmm", "property": "plasma frequency and Fermi velocity", "method": {"name": "r²SCAN", "program": "The DFT code and BoltzTraP2 26.3.1", "known_error": "In our tests on 28 metals, its plasma frequencies missed the measured ones by 13% in the median and were mostly too high, most of all in the magnets Fe and FeSn, at 1.7 and 2.6 times the measured."}, "notes": ["BoltzTraP2 interpolated the bands from 714 irreducible k-points. The sums over the Fermi surface are at 300 K, without spin–orbit coupling. The plasma frequency is Drude's, unscreened. All electrons are taken to have one mean free path λ, which isn't calculated. Correlations that make electrons heavier are left out."], "structure": {"cell": {"a": 9.18, "c": 5.358}, "sites": [["Y", "2a", 0, 0, 0], ["Mg", "8i", 0.3357, 0, 0], ["Mg", "8j", 0.2796, 0.5, 0], ["Ni", "8f", 0.25, 0.25, 0.25]], "relaxed_in": "r²SCAN", "starting_structure": "a calculated one from the Alexandria database"}, "values": {"plasma_frequency_eV": 3.78, "rms_fermi_velocity_1e5_m_per_s": 4.29, "resistivity_times_mean_free_path_1e-16_ohm_m2": 15.9, "lowest_plasma_frequency_eV": 3.29, "highest_plasma_frequency_eV": 4.01, "resistivity_times_mean_free_path_along_best_axis_1e-16_ohm_m2": 14.6, "resistivity_times_mean_free_path_along_worst_axis_1e-16_ohm_m2": 19.3}, "ground_state": {"method": "r²SCAN", "program": "dft", "energy_above_hull_meV_per_atom": 60, "magnetic_order": "none"}, "notes_on_the_results": {"notes": ["The plasma frequency is 4.01 eV in the ab plane and 3.29 along c, with a root mean square of 3.78. On their own k-mesh, these sums have 0.52 states per eV and atom at the Fermi level.", "The resistivity times λ is 14.6 × 10⁻¹⁶ Ω m² in the ab plane and 19.3 along c, with a harmonic mean of 15.9."]}, "run_times": {"this_property": ["r²SCAN single point with band energies (13 atoms, 180 k-points, bands at 42 k-points): 19 s on 4 vCPUs (AMD EPYC).", "r²SCAN single point with band energies, 6 runs (13 atoms, 180 k-points): from 13 s (bands at 236 k-points) to 21 s (bands at 320 k-points) on 16 vCPUs (AMD EPYC), summing to 1.8 min.", "BoltzTraP2, band interpolation and Boltzmann transport, 4 runs (13 atoms, 8 bands): from 3 s (42 irreducible k-points) to 6 s (714 irreducible k-points) on 4 vCPUs (AMD EPYC), summing to 16 s.", "Together these used 30 vCPU-minutes."]}}